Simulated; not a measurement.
{"formula": "MgAl2Cl8", "space_group": "C2/c", "property": "phonon spectrum", "method": {"name": "harmonic phonons by finite displacements in r²SCAN+rVV10", "program": "The DFT code for the forces and phonopy 4.13 for the interpolation, with our own scripts for the force constants and sums", "known_error": "In our tests of r²SCAN on insulators without moments, the highest optical frequency at Γ, without any longitudinal shift, was typically 1.3% from the measured one (91 crystals) and the entropy at 298 K 1.2% (62), with nine in ten within about 6 and 4%, but one soft polar mode was 30% too low."}, "notes": ["The force constants are from frozen waves at 6 distinct wavevectors, on a superlattice that is at least 15 Å across.", "The LO–TO splitting is from Born charges and ε∞ found by perturbation theory with r²SCAN.", "The optical frequencies at Γ are without the shift of the longitudinal modes.", "The sums over the modes are given whether or not the crystal survives to each temperature, and leave out anharmonicity and thermal expansion.", "An instability between the calculated wavevectors could be missed, as could a weak one to a uniform strain.", "The Debye temperature is that of a Debye spectrum with the same mean frequency, and can lie far from the usual one, which rests on the sound waves.", "The dispersion's lines are in the reciprocal axes of the conventional cell, and run from Γ up to the wave that doubles the primitive cell. A point with * is interpolated, which is least sure for the lowest branches, and can make a real mode imaginary. At ζ = 0 the longitudinal modes have their shift for that direction.", "Wavevectors q are in the reciprocal axes of the conventional cell.", "The remaining notes are on the crystal's structure and ground state.", "The gap of a halide in r²SCAN+rVV10 is typically 25 to 35% too narrow, by our tests."], "caution": "The crystal's structure or ground state is in some doubt; see the notes after the results.", "structure": {"cell": {"a": 16.918, "b": 7.57, "c": 11.626, "beta": 131.61}, "sites": [["Mg", "4e", 0, 0.012, 0.25], ["Al", "8f", 0.0896, 0.2556, 0.0349], ["Cl", "8f", 0.07, 0.2275, 0.6858], ["Cl", "8f", 0.0897, 0.2496, 0.2219], ["Cl", "8f", 0.1598, 0.0185, 0.0291], ["Cl", "8f", 0.1631, 0.4882, 0.0504]], "relaxed_in": "r²SCAN+rVV10", "starting_structure": "a calculated one from the Materials Project"}, "values": {"has_imaginary_modes": false, "highest_frequency_cm-1": 577, "optical_frequencies_at_gamma_cm-1": [54, 59, 59, 63, 66, 67, 70, 80, 80, 81, 87, 88, 91, 92, 101, 103, 103, 106, 117, 119, 120, 124, 126, 137, 139, 145, 146, 148, 156, 164, 166, 173, 176, 176, 185, 186, 197, 209, 212, 224, 241, 258, 266, 271, 279, 282, 290, 343, 343, 346, 349, 443, 452, 456, 457, 473, 477, 479, 494, 542, 549, 549, 551], "highest_longitudinal_frequency_at_gamma_cm-1": 577, "frequencies_at_zone_boundary_cm-1": {"q = (1, 0, 0)": [25, 39, 52, 53, 54, 58, 62, 63, 70, 71, 77, 78, 82, 84, 85, 91, 92, 96, 97, 102, 109, 110, 117, 118, 123, 129, 138, 146, 146, 146, 150, 156, 160, 166, 172, 178, 179, 185, 186, 195, 209, 210, 225, 241, 257, 266, 272, 277, 288, 306, 344, 344, 346, 349, 449, 449, 449, 466, 471, 479, 481, 514, 547, 549, 551, 555], "q = (1/2, 1/2, 0)": [29, 43, 43, 47, 52, 59, 61, 65, 69, 71, 73, 77, 78, 82, 84, 90, 95, 95, 100, 105, 110, 114, 120, 123, 124, 131, 133, 140, 144, 145, 150, 158, 166, 171, 172, 176, 180, 182, 186, 192, 210, 217, 224, 240, 254, 262, 273, 283, 289, 294, 343, 345, 346, 348, 440, 450, 458, 467, 470, 471, 487, 491, 543, 553, 555, 570], "q = (1/2, 1/2, 1/2)": [34, 38, 46, 47, 50, 56, 58, 65, 67, 70, 73, 77, 79, 82, 90, 92, 93, 96, 100, 101, 113, 115, 120, 120, 126, 127, 138, 139, 147, 148, 156, 156, 164, 165, 173, 175, 180, 183, 189, 190, 209, 210, 234, 235, 260, 262, 276, 280, 290, 291, 342, 344, 348, 348, 444, 449, 454, 462, 477, 481, 482, 486, 543, 551, 558, 570], "q = (0, 0, 1/2)": [36, 36, 38, 38, 58, 58, 62, 62, 71, 71, 78, 78, 81, 81, 94, 94, 96, 96, 103, 103, 112, 112, 115, 115, 127, 127, 134, 134, 145, 145, 159, 159, 166, 166, 175, 175, 179, 179, 189, 189, 209, 209, 235, 235, 265, 265, 272, 272, 300, 300, 343, 343, 348, 348, 449, 449, 457, 457, 478, 478, 501, 501, 547, 547, 551, 551], "q = (1, 0, 1/2)": [36, 36, 37, 37, 62, 62, 65, 65, 72, 72, 77, 77, 83, 83, 88, 88, 90, 90, 101, 101, 114, 114, 117, 117, 126, 126, 135, 135, 146, 146, 160, 160, 167, 167, 172, 172, 182, 182, 189, 189, 210, 210, 235, 235, 270, 270, 276, 276, 288, 288, 344, 344, 348, 348, 449, 449, 461, 461, 474, 474, 496, 496, 546, 546, 555, 555]}, "dispersion_cm-1": {"(ζ, 0, 0)": {"ζ = 0": [0, 0, 0, 54, 59, 59, 63, 65, 67, 70, 80, 80, 82, 87, 88, 91, 92, 101, 103, 105, 106, 118, 119, 120, 124, 126, 138, 139, 145, 146, 150, 156, 164, 166, 173, 176, 176, 185, 186, 197, 209, 212, 224, 241, 259, 266, 271, 279, 290, 290, 343, 343, 346, 349, 443, 452, 456, 472, 477, 479, 486, 494, 542, 549, 551, 558], "ζ = 1/2*": [17, 26, 35, 53, 58, 58, 62, 65, 69, 71, 78, 80, 80, 84, 89, 93, 94, 97, 99, 101, 108, 115, 117, 120, 124, 127, 139, 142, 145, 148, 148, 156, 162, 165, 173, 176, 179, 185, 186, 196, 210, 211, 224, 241, 258, 266, 272, 278, 289, 298, 343, 344, 346, 349, 446, 450, 453, 470, 474, 478, 483, 506, 546, 548, 550, 557], "ζ = 1": [25, 39, 52, 53, 54, 58, 62, 63, 70, 71, 77, 78, 82, 84, 85, 91, 92, 96, 97, 102, 109, 110, 117, 118, 123, 129, 138, 146, 146, 146, 150, 156, 160, 166, 172, 178, 179, 185, 186, 195, 209, 210, 225, 241, 257, 266, 272, 277, 288, 306, 344, 344, 346, 349, 449, 449, 449, 466, 471, 479, 481, 514, 547, 549, 551, 555]}, "(0, ζ, 0)": {"ζ = 0": [0, 0, 0, 54, 59, 59, 63, 65, 67, 70, 80, 80, 81, 87, 88, 91, 92, 101, 103, 103, 107, 117, 119, 120, 125, 126, 137, 139, 145, 146, 148, 156, 166, 166, 173, 176, 177, 185, 186, 197, 209, 212, 224, 241, 258, 266, 271, 282, 290, 299, 343, 346, 346, 349, 443, 452, 457, 466, 473, 477, 479, 494, 542, 549, 551, 577], "ζ = 1/2*": [34, 40, 42, 49, 52, 60, 60, 65, 67, 73, 73, 74, 79, 84, 86, 90, 93, 95, 99, 106, 110, 114, 121, 122, 124, 131, 133, 140, 143, 146, 150, 158, 166, 171, 172, 177, 179, 182, 186, 192, 209, 217, 225, 239, 254, 262, 273, 285, 289, 293, 343, 346, 346, 348, 440, 449, 460, 466, 468, 471, 485, 493, 544, 547, 559, 571], "ζ = 1": [25, 39, 52, 53, 54, 58, 62, 63, 70, 71, 77, 78, 82, 84, 85, 91, 92, 96, 97, 102, 109, 110, 117, 118, 123, 129, 138, 146, 146, 146, 150, 156, 160, 166, 172, 178, 179, 185, 186, 195, 209, 210, 225, 241, 257, 266, 272, 277, 288, 306, 344, 344, 346, 349, 449, 449, 449, 466, 471, 479, 481, 514, 547, 549, 551, 555]}, "(0, 0, ζ)": {"ζ = 0": [0, 0, 0, 54, 59, 59, 63, 65, 67, 70, 80, 80, 81, 87, 88, 91, 92, 101, 103, 105, 106, 117, 119, 120, 124, 126, 137, 139, 145, 146, 151, 160, 164, 166, 173, 176, 176, 185, 186, 197, 209, 213, 224, 241, 261, 266, 271, 279, 290, 305, 343, 343, 347, 349, 443, 452, 456, 460, 477, 479, 494, 507, 542, 549, 551, 551], "ζ = 1/4*": [19, 20, 34, 51, 51, 59, 59, 65, 73, 74, 78, 79, 80, 82, 92, 92, 94, 99, 102, 104, 109, 113, 117, 118, 124, 129, 132, 142, 143, 146, 153, 162, 163, 170, 172, 174, 178, 183, 186, 194, 209, 212, 228, 239, 262, 266, 271, 276, 294, 304, 342, 345, 345, 349, 445, 453, 454, 459, 478, 479, 496, 505, 543, 549, 550, 551], "ζ = 1/2": [36, 36, 38, 38, 58, 58, 62, 62, 71, 71, 78, 78, 81, 81, 94, 94, 96, 96, 103, 103, 112, 112, 115, 115, 127, 127, 134, 134, 145, 145, 159, 159, 166, 166, 175, 175, 179, 179, 189, 189, 209, 209, 235, 235, 265, 265, 272, 272, 300, 300, 343, 343, 348, 348, 449, 449, 457, 457, 478, 478, 501, 501, 547, 547, 551, 551]}}, "density_of_states": {"bin_width_cm-1": 40, "percent_of_modes": [3, 16, 16, 13, 12, 6, 6, 4, 6, 0, 0, 9, 3, 5, 1]}, "mean_frequency_cm-1": 217, "mean_frequency_by_element_cm-1": {"Mg": 235, "Al": 363, "Cl": 178}, "debye_temperature_of_the_mean_frequency_K": 416, "widest_gap_cm-1": 90, "branch_groups": [{"branches": 40, "range_cm-1": [0, 197], "kinetic_energy_percent": {"Cl": 86}}, {"branches": 2, "range_cm-1": [208, 217], "kinetic_energy_percent": {"Cl": 76, "Mg": 13, "Al": 11}}, {"branches": 2, "range_cm-1": [224, 241], "kinetic_energy_percent": {"Cl": 87}}, {"branches": 6, "range_cm-1": [254, 307], "kinetic_energy_percent": {"Mg": 61, "Cl": 37}}, {"branches": 4, "range_cm-1": [342, 350], "kinetic_energy_percent": {"Cl": 98}}, {"branches": 8, "range_cm-1": [440, 514], "kinetic_energy_percent": {"Al": 63, "Cl": 35}}, {"branches": 4, "range_cm-1": [542, 577], "kinetic_energy_percent": {"Al": 66, "Cl": 34}}], "zero_point_energy_meV_per_atom": 40.4, "vibrational_free_energy_meV_per_atom": {"50 K": 40, "100 K": 35, "200 K": 16, "298 K": -12, "600 K": -141, "1000 K": -369}, "vibrational_entropy_J_per_K_mol_atoms": {"50 K": 4.5, "100 K": 12.0, "200 K": 23.7, "298 K": 32.1, "600 K": 48.4, "1000 K": 60.9}, "isochoric_heat_capacity_J_per_K_mol_atoms": {"50 K": 7.5, "100 K": 13.9, "200 K": 19.8, "298 K": 22.1, "600 K": 24.1, "1000 K": 24.6}, "isochoric_specific_heat_at_298_K_J_per_g_K": 0.672, "mean_on_site_force_constant_N_per_m": {"Mg": 90, "Al": 265, "Cl": 101}, "rms_displacement_along_one_axis_at_298_K_Å": {"Mg": 0.154, "Al": 0.151, "Cl": 0.171}, "rms_displacement_along_one_axis_at_0_K_Å": {"Mg": 0.065, "Al": 0.059, "Cl": 0.066}, "rms_displacement_by_axis_at_298_K_Å": {"Mg": {"a": 0.154, "b": 0.166, "c": 0.124}, "Al": {"a": 0.146, "b": 0.162, "c": 0.125}, "Cl": {"a": 0.168, "b": 0.183, "c": 0.149}}}, "ground_state": {"method": "r²SCAN+rVV10", "program": "dft", "energy_above_hull_meV_per_atom": 20, "magnetic_order": "none"}, "notes_on_the_results": {"notes": ["The zone's boundary is listed only where a wave doubles the cell. The softest mode there has 79% of its kinetic energy on Cl and 15% on Al, and moves the atoms mostly along b.", "The remaining notes are on the crystal's structure and ground state.", "Learned potentials relaxed some other structures of this formula and put them higher, and DFT didn't calculate them, so one may still be lower."]}, "run_times": {"this_property": ["r²SCAN+rVV10 single point (22 atoms, 24 k-points): 12 s on 4 vCPUs (AMD EPYC).", "r²SCAN+rVV10 single point, 151 runs: from 7 s (22 atoms, 24 k-points) to 31 s (44 atoms, 12 k-points) on 16 vCPUs, summing to 42 min.", "r²SCAN DFPT permittivity and Born charges with their ground state (22 atoms, 18 k-points, further k-points of its own for the field's response): 18 s on 16 vCPUs (AMD EPYC).", "phonopy, phonon spectrum and thermal properties from given force constants (22 atoms): 7 s on 4 vCPUs (AMD EPYC).", "phonopy, phonon density of states from given force constants (22 atoms): 3 s on 4 vCPUs (AMD EPYC).", "phonopy, phonon dispersion from given force constants (22 atoms): 2 s on 4 vCPUs (AMD EPYC).", "Together these used 11 vCPU-hours."]}}